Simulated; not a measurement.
{"formula": "Sr2YAu4Ga3", "space_group": "P-4m2", "property": "optical response and colour of a metal", "method": {"name": "r²SCAN", "program": "dft", "known_error": "In our tests on 21 metals, its reflectance near 633 nm missed the measured one by 4 percentage points in the median, but by 19 to 28 in copper, TiN and AuAl₂, and in an earlier test by 38 in VN."}, "notes": ["The spectrum is that of independent particles, without local fields or spin–orbit coupling. The free electrons' damping isn't calculated, but taken as 0.1 eV. The transitions between bands are smeared by 0.1 eV, and their lifetimes, which would smooth peaks and dips, are left out.", "A reflectance is a flat surface's at normal incidence, and the colour is that of its mirror reflection in daylight. They and ε are means over polarisations. The film is free-standing and has that mean ε, and the sunlight is AM1.5G. The sphere is far smaller than the wavelength, and a value for a range is a mean over photon energy.", "r²SCAN puts the filled d bands of Au too high, so any transitions from them begin too low, in a true metal by some tenths of an eV.", "The lowest plasmon is taken as the first energy at which ε₁ rises through zero with an ε₂ under 2, or under 5 if that zero is sharp. The strongest peak of energy loss can lie far higher. Over 8 eV ε₁ often grazes zero, so the plasmon can be many eV wide, and another zero could have counted. Its energy hasn't been tested against measurement."], "values": {"unscreened_plasma_energy_of_free_electrons_eV": 3.85, "least_unscreened_plasma_energy_over_polarisations_eV": 2.93, "polarisation_of_plasmon_and_onset": "across c", "lowest_plasmon_eV": 11.7, "interband_onset_eV": null, "reflectance_percent": {"450 nm": 61, "550 nm": 63, "633 nm": 63, "650 nm": 64}, "permittivity_at_633_nm": {"ε1": -10, "ε2": 17}, "interband_ε2": {"0.5 eV": 66, "0.75 eV": 57, "1 eV": 32, "1.25 eV": 21, "1.5 eV": 27, "2 eV": 16, "3 eV": 6.7, "5 eV": 5.1}, "plasmonic_quality_−ε1/ε2_at_633_nm": 0.59, "colour_CIELAB": {"L*": 83, "a*": -1, "b*": 2, "C*": 2}, "sunlight_absorbed_by_an_opaque_piece_percent": 36, "daylight_through_a_10_nm_film_percent": 28, "width_of_hyperbolic_range_eV": 0.0, "absorption_of_a_small_sphere_in_water_um2_per_um3": {"400 to 700 nm": 23, "700 to 1350 nm": 5.7}, "mean_interband_ε2_from_800_to_2500_nm": 38}, "structure": {"cell": {"a": 4.529, "c": 11.249}, "sites": [["Sr", "2g", 0, 0.5, 0.274], ["Y", "1a", 0, 0, 0], ["Au", "1c", 0.5, 0.5, 0.5], ["Au", "1d", 0, 0, 0.5], ["Au", "2g", 0, 0.5, 0.8426], ["Ga", "1b", 0.5, 0.5, 0], ["Ga", "2g", 0, 0.5, 0.6165]], "relaxed_in": "r²SCAN", "starting_structure": "a calculated one from the Alexandria database"}, "ground_state": {"method": "r²SCAN", "program": "dft", "energy_above_hull_meV_per_atom": 92, "magnetic_order": "none"}, "notes_on_the_results": {"notes": ["The free electrons' plasma energy is 3.85 eV (4.2 across c and 2.9 along c). The plasmon is given for light polarised across c, where the crystal conducts best. That polarisation's ε₁ first rises through zero at 4.40 eV, but with an ε₂ of 4.5 that is too damped to count as a plasmon. With such a loss a zero counts only if its width is under a fifth of its energy, and this one's width is 1.89 eV. The lowest zero that is sharp, or has little loss, is the plasmon at 11.70 eV. By axis, the lowest plasmons are: none under 8 eV (a zero at 4.40 eV is too damped) across c and 4.58 eV (a zero at 0.51 eV is too damped) along c.", "Up to 8 eV, the mean ε₂ of the transitions between bands has local peaks of 28 at 1.6 eV and 6.4 at 5.6 eV. For light polarised across c, the ε₂ of the transitions between bands is already over 1 at 0.3 eV, the lowest energy that is looked at, so no onset is given. A clear window, in which it stays under 1 just above the plasmon, is looked for only where the plasmon lies under 5 eV.", "At 633 nm, by axis, ε is −3.8 + 17i across c and −23 + 18i along c. Depending on the polarisation, it reflects 56% across c and 79% along c, a contrast of 23 points.", "Between 0.5 and 5 eV, a small sphere of it in water absorbs with its most prominent peak at 4.27 eV, where its cross-section for each volume is 89 μm² per μm³ and ε is −2.1 + 2.8i for the polarisation that absorbs most. The sphere's plasmon needs ε₁ near −3.5 and a small ε₂.", "From 5.54 eV to 6.02 eV, ε₁ is negative for one polarisation and positive for another, and that is the widest of several such stretches. But to count as hyperbolic it has to be larger in size than ε₂ in both, and no such range is 0.05 eV wide. Within that stretch it comes nearest at 5.63 eV, where ε is −0.70 + 6.8i across c and 0.54 + 5.2i along c."]}, "run_times": {"this_property": ["r²SCAN single point with independent-particle optics (10 atoms, 256 k-points, 128-point k-mesh for the optics, 156 bands, k·p interpolation between the k-points): 3.7 min on 4 vCPUs (Intel Xeon)."]}}